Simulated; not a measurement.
{"formula": "Fe3Al2Ge", "space_group": "P6_3/mmc", "property": "vacancy", "of": {"defect": "Fe vacancy", "charge": 0}, "method": {"name": "r²SCAN supercell, relaxed in a fixed cell", "program": "dft", "known_error": "In 25 pure metals the vacancy's energy was 0.3 eV from the measured one on average and up to 1.1 eV off; no alloy or metallic compound was checked, and of magnetic compounds only two oxides, whose O vacancies were 0.3 and 0.9 eV too high."}, "notes": ["It is in an antiferromagnetic supercell of 96 atoms that repeats every 9.8 Å.", "In the compound the chemical potential of Fe is at most its element's, and wherever it is lower, the vacancy costs less by as much.", "The remaining notes are on the crystal's structure and ground state.", "r²SCAN puts the magnetic metals Cr, Fe and Co too low in energy beside many of their compounds, so one that has been made can seem unstable, most of all where that element is among its competing phases.", "r²SCAN can give a metal moments that are too large, or that the real one lacks, and can choose the wrong order."], "values": {"formation_energy_with_its_atom_put_in_its_element_eV": 1.31, "the_same_with_no_atom_moved_eV": 1.57, "element_as": "ferromagnetic bcc Fe (space group Im-3m)", "change_of_net_moment_muB": 2.0}, "structure": {"cell": {"a": 4.905, "c": 7.535}, "sites": [["Fe", "6h", 0.1727, 0.3454, 0.25], ["Al", "4f", "1/3", "2/3", 0.5646], ["Ge", "2a", 0, 0, 0]], "relaxed_in": "r²SCAN", "starting_structure": "a calculated one from the Alexandria database"}, "ground_state": {"method": "r²SCAN", "program": "dft", "energy_above_hull_meV_per_atom": 52, "magnetic_order": "antiferromagnetic"}, "notes_on_the_results": {"notes": ["Relaxing moves the nearest atoms: 4 Fe by between 0.09 Å inwards and 0.03 Å outwards; 2 Ge by 0.22 Å inwards; 6 Al by 0.06 Å outwards.", "A learned potential (PET-OMat) gave DFT its first guess, and found no other low minimum by pushing the atoms around this vacancy."]}, "run_times": {"this_property": ["The learned potential PET-OMat, relaxations of a supercell with a vacancy (95 atoms, 1 defect position): 38 s on 16 vCPUs (AMD EPYC).", "r²SCAN relaxation in a fixed cell, 2 runs (18 k-points, spin-polarised): 3.6 min (95 atoms, 5 steps) and 3.9 min (96 atoms, 4 steps) on 16 vCPUs (AMD EPYC).", "r²SCAN single point, 2 runs (12 atoms, spin-polarised): 12 s (144 k-points) and 72 s (1,152 k-points) on 4 vCPUs.", "r²SCAN single point (95 atoms, 18 k-points, spin-polarised): 2.6 min on 16 vCPUs (AMD EPYC).", "r²SCAN single point (95 atoms, 144 k-points, spin-polarised): 5.8 min on 32 vCPUs (AMD EPYC).", "Together these used 6.1 vCPU-hours.", "Its runs, timed or not, include those on the perfect crystal, but not any shared ones behind its element's energy."]}}